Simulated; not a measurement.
{"kind": "the pinning of a ferroelectric domain wall by a point defect", "material": "HfO₂", "phase": "the polar orthorhombic phase (Pca2₁), with its long axis a, its polar and spacer layers of oxygen stacked along b, and its polar axis c. Its non-polar parent is taken as the cubic fluorite", "condition": "on its own relaxed lattice", "wall": "head-to-tail 90° wall on (011), a twin that exchanges b and c, by the operation (a,c,b)", "domains": "B is A under the operation (a,c,b) about a cation's site of the cubic fluorite. The tetragonal pattern is the oxygen columns' alternating shift along a.", "route": "As the wall moves, each oxygen stays within its own tetrahedron of cations.", "defect": "Y in place of Hf paired with a vacancy of O, with a charge of +1", "site": "at (0.5, 0, 0.5) and (0.25, −0.25, 0.75) of the non-polar parent's cell. The oxygen's site has 3 cation neighbours in A and 3 in B", "method": "Plane-wave PAW DFT at 0 K, with no applied field and no zero-point energy, in our DFT code, whose builds are named with the runs below. The main method is r²SCAN+rVV10, on whose forces the structures were relaxed. The periodic cell has 264 sites and two walls, and is 39 Å long. Its vectors are held at the clean cell's, midway through a step. The defect repeats every 8.8 Å along the wall, one to 74 Å², and every energy is for that area. A uniform background balances its charge, with no correction. Its images make a charged sheet, whose field can attract a wall that is more polarisable than a domain. One wall was put at 4 places, 3.6 Å apart. At each, the defect began on its own site, wherever the switching had carried that, and its diffusion wasn't searched. Deep in a domain the defect lies 11.3 Å or more from either wall. Each time DFT relaxed it, the learned potential PET-MAD then relaxed 11 shaken copies, and DFT tried the lowest other forms that it found, and those from the wall's other places, if any. PET-MAD also relaxed up to 26 starts each time with one nearby oxygen moved by about 1 Å. DFT tried up to three low forms from those, and any like forms from the other places, short of a hop, which lowered none of the structures. Switching carries one part of the defect along, and a wall that leaves it behind wasn't calculated. A wall's stated distance leaves out any slide or lean of under a fifth of a step. At its lowest place, the host's moves and any empty site count from a clean cell whose wall lies only about there, which can shift them by 0.1 Å or more. A climbing elastic band joins each place to the next. It began on the clean wall's path, and on another too where PET-MAD found a lower one from other orders of the moving rows. The values in r²SCAN, PBEsol, LDA and HSE06 are single points on the main method's structures, stretched to each one's own lattice, which tend to agree better than separate relaxations would. Our DFT code's energies are on a shifted 2×2×1 k-mesh, at a cutoff of 540 eV (510 in HSE06). Its search for lower electronic states was on for each of those points, which were closed shells, without spin.", "numerical_checks": "For 55 cases in AlN, GaN and ZnO, a cell of 1.5 or 2 times the area, with longer columns, changed 54 bindings by 0.012 eV on average (7% of their mean size, and 0.15 eV at most, though some under 0.04 eV rose by half or more), and one by 0.22 eV, or 46% (GaN's N vacancy with a charge of +3, which took another form in the wider cell). But the barrier through the defect, less the clean wall's, fell in 46 of the 47 that have one, on average by about 100% of its mean size, and in nine enough to change its sign. For three defects in PbTiO₃, at 2.25 times the area, those two changes were 27% and 87%. For six at HfO₂'s Pbca wall, at twice the area, they were 7% and 104%, and for a charged vacancy the second changed sign. At another of HfO₂'s (010) walls three bindings fell by 8 to 38%, most for a charged vacancy that had held the wall partway through a step. So barriers, and such bindings, hold only for the cell that is named. Other walls of fluorites, and the niobates, hadn't been compared so. In 16 cases VASP's bindings on the same structures differed by 4% on average. Three times as many shaken copies changed none of 15 defects in AlN, HfO₂ and PbTiO₃ by over 1 meV, but shakes can miss a lower form altogether. Only fluorites can have had such starts, and the method says if they did. ", "series": ["The head-to-tail 90° wall on (011), a twin that exchanges b and c, by the operation (a,c,b), moving so that each oxygen stays within its own tetrahedron of cations, in HfO₂, on its own relaxed lattice, with a defect at (0.5, 0, 0.5) and (0.25, −0.25, 0.75) of the non-polar parent's cell, in a supercell of 264 sites, changing the defect", "The head-to-tail 90° wall on (011), a twin that exchanges b and c, by the operation (a,c,b), moving so that each oxygen stays within its own tetrahedron of cations, with Y in place of a cation paired with a vacancy of O, with a charge of +1, at (0.5, 0, 0.5) and (0.25, −0.25, 0.75) of the non-polar parent's cell, in a supercell of 264 sites, changing the crystal"], "lab_check": "No measured wall energy, barrier or binding energy was found for HfO₂ or ZrO₂, so these values are unchecked. Of the first twelve 180° walls calculated in Hf₀.₅Zr₀.₅O₂, the main method's lowest is the one that is locally Pbca, which is the one that has been imaged (PMC8814215). That is a weak test, since earlier calculations agree. A preprint's line scans find more La at two of HfO₂'s walls than in the domains (arXiv:2603.15041), and our mark, set beforehand, was that La paired with a vacancy binds by over 0.05 eV at more than half of the walls. It does so at four of the six that were calculated, one of them by only 0.07 eV, and the other two give no binding, since the vacancy hops. That too is weak, as it tests only a sign, and our rule for telling a hop was settled after those runs.", "doubts": ["Some of these results are doubtful; see the notes after them."], "frame": "The wall lies in the xy plane, with the domain A above it and B below, and a step moves it upwards, so that B grows. From the non-polar parent, A's cations are shifted against its anions towards +x, and B's towards −x, and at a 90° wall both towards +z as well. A row is a line of atoms along x.", "meanings": "The binding energy is how far the lowest of the wall's places lies below the defect deep in the domain that it prefers. It's about zero or negative for a defect that repels the wall. It's counted from the named site, and another may be far lower even in a domain. The highest climb is the largest rise from any place to a later one as the wall passes, where steps beyond those calculated are taken to have the clean barrier.", "binding_energy_eV": {"r²SCAN+rVV10": 0.966, "r²SCAN": 0.907, "PBEsol": 0.881, "LDA": 0.946, "HSE06": 0.878}, "energy_deep_in_B_less_that_deep_in_A_eV": {"r²SCAN+rVV10": 0.099, "r²SCAN": 0.078, "PBEsol": 0.097, "LDA": 0.124, "HSE06": 0.087}, "clean_wall's_barrier_eV": {"r²SCAN+rVV10": 0.069, "r²SCAN": 0.064, "PBEsol": 0.079, "LDA": 0.088, "HSE06": 0.06}, "highest_climb_to_pass_the_defect_upwards_and_downwards_eV": {"r²SCAN+rVV10": [1.134, 1.035], "r²SCAN": [1.049, 0.971], "PBEsol": [1.057, 0.96], "LDA": [1.158, 1.034], "HSE06": [1.025, 0.938]}, "agreement": "The methods agree on the sign of the defect's binding energy to the wall, and span 9% of the largest value. The methods agree on the sign of the highest climb to pass the defect, in the harder direction, less the clean wall's barrier, and span 10% of the largest value.", "as_the_wall_passes": {"states": ["defect deep in A", "wall 0.2 Å below the pair's middle", "defect deep in B"], "energies_eV": {"r²SCAN+rVV10": [0.0, -0.966, 0.099], "r²SCAN": [0.0, -0.907, 0.078], "PBEsol": [0.0, -0.881, 0.097], "LDA": [0.0, -0.946, 0.124], "HSE06": [0.0, -0.878, 0.087]}}, "in_r²SCAN+rVV10": {"clean_wall_energy_mJ_per_m2": 348, "single_domain": {"lattice_Å": {"a": 5.231, "b": 5.018, "c": 5.043}, "change_of_polarisation_as_the_wall_passes_by_Berry_phases_µC_per_cm2": 76.6}, "deep_in_A": {"Y in place of Hf": {"distances_to_the_nearest_counter_ions_Å": [2.12, 2.13, 2.22, 2.25, 2.28, 2.32, 2.92, 3.43], "Bader_charge": 2.22}, "a vacancy of O": {"distances_of_the_nearest_counter_ions_from_the_empty_site_Å": [2.31, 2.34, 2.39, 3.28]}, "from_the_first_part_to_the_second_Å": [1.27, -1.96, -0.16], "furthest_move_of_a_host_atom": "Hf, by 0.28 Å"}, "deep_in_B": {"Y in place of Hf": {"distances_to_the_nearest_counter_ions_Å": [2.16, 2.25, 2.25, 2.26, 2.3, 2.31, 2.33, 3.39], "Bader_charge": 2.24}, "a vacancy of O": {"distances_of_the_nearest_counter_ions_from_the_empty_site_Å": [2.31, 2.38, 2.4, 3.25]}, "from_the_first_part_to_the_second_Å": [2.49, -2.08, -0.12], "furthest_move_of_a_host_atom": "O, by 0.33 Å"}, "at_the_lowest_of_the_wall's_places": {"Y in place of Hf": {"distances_to_the_nearest_counter_ions_Å": [2.17, 2.2, 2.21, 2.27, 2.27, 2.36, 2.44, 3.43], "Bader_charge": 2.24}, "a vacancy of O": {"distances_of_the_nearest_counter_ions_from_the_empty_site_Å": [2.34, 2.37, 2.57, 2.77]}, "from_the_first_part_to_the_second_Å": [1.84, -1.79, -0.12], "furthest_move_of_a_host_atom": "O, by 0.37 Å"}}, "from_the_last_filled_level_to_the_first_empty_one_on_the_k-mesh_deep_in_A_deep_in_B_and_at_the_lowest_place_eV": {"about": "The charged sheet bends the bands across this cell, which can narrow these by 1 eV or more, and in a squat cell its images can widen them. So they're neither the crystal's gap nor a lone defect's level.", "r²SCAN+rVV10": [3.51, 3.64, 3.9], "HSE06": [4.61, 4.71, 4.99], "with_the_walls_and_no_defect": {"r²SCAN+rVV10": 4.98, "HSE06": 6.11}}, "structure_in_r²SCAN+rVV10": {"about": "The atoms within 3.9 Å of the first-named part of the defect at the lowest of the wall's places, in Å from it.", "atoms": ["Y 0.000 0.000 0.000", "O -1.785 1.230 -0.162", "O 1.988 0.700 -0.624", "O 0.249 -1.441 -1.662", "O 0.201 -1.284 1.855", "O 0.291 1.541 1.643", "O -1.832 -1.486 0.126", "O -0.127 1.333 -2.039", "Hf -1.615 2.442 1.725", "O -1.679 0.658 2.913", "Hf 1.679 2.369 -1.871", "Hf -3.470 0.035 -0.014", "Hf -1.694 -2.503 -1.729", "Hf 0.267 0.151 3.501", "Hf 0.069 -0.233 -3.567", "O 3.111 -0.818 1.620", "Hf -1.491 -2.791 1.742", "O -2.998 -0.796 -1.948", "Hf -1.763 2.719 -1.740", "Hf 3.814 0.150 -0.002", "Hf 1.932 -2.533 2.105", "Hf 1.973 2.778 1.878"]}, "notes_on_the_results": {"doubts": ["The potential steps by 0.10 V at the wall, and the periodic cell distorts that, which can move this charged defect's energies by about 0.05 eV.", "At 3 of its places the flat wall was no minimum, and all or part of it moved with no barrier.", "The wall rested on only one side of the defect, so no band passes it, and the highest climb is only an estimate from the clean barrier."]}, "run_times": ["r²SCAN+rVV10 relaxation of the unit cell in our DFT code, with starts or steps proposed by the learned potential PET-MAD, and its Berry phases (12 atoms): 73 s on 8 vCPUs (AMD EPYC).", "r²SCAN+rVV10 relaxations and elastic bands of a clean wall in our DFT code, with starts or steps proposed by the learned potential PET-MAD (132 atoms): 3,622 s on 8 vCPUs (AMD EPYC).", "r²SCAN+rVV10 single points in our DFT code, with a search for lower electronic states (132 atoms): 1,053 s on 8 vCPUs (AMD EPYC).", "r²SCAN+rVV10 relaxations and elastic bands of the clean wall in the defect's cell, in our DFT code, with starts or steps proposed by the learned potential PET-MAD (264 atoms): 4,125 s on 32 vCPUs (AMD EPYC).", "r²SCAN+rVV10 relaxations of the defect with the wall at one place, in our DFT code, with starts or steps proposed by the learned potential PET-MAD, 6 runs (263 atoms): 554 to 1,315 s each on 16 vCPUs (AMD EPYC, Intel Xeon).", "r²SCAN+rVV10 relaxations in our DFT code, where the defect's forms at the wall's places differed, from each other's (263 atoms): 12,639 s on 16 vCPUs (Intel Xeon).", "a search by the learned potential PET-MAD for forms of the defect with one anion moved far, and r²SCAN+rVV10 relaxations in our DFT code of any low ones, 6 runs: 288 to 553 s each on 16 vCPUs (AMD EPYC, Intel Xeon).", "r²SCAN+rVV10 single points in our DFT code, with a search for lower electronic states, 2 runs (263 to 264 atoms): 1,484 to 2,126 s each on 16 vCPUs (AMD EPYC).", "r²SCAN relaxation of the unit cell in our DFT code, with starts or steps proposed by the learned potential PET-MAD, and its Berry phases (12 atoms): 61 s on 8 vCPUs (AMD EPYC).", "r²SCAN single points in our DFT code, with a search for lower electronic states, 2 runs (263 to 264 atoms): 1,644 to 1,973 s each on 16 vCPUs (AMD EPYC, Intel Xeon).", "PBEsol relaxation of the unit cell in our DFT code, with starts or steps proposed by the learned potential PET-MAD, and its Berry phases (12 atoms): 63 s on 8 vCPUs (AMD EPYC).", "PBEsol single points in our DFT code, with a search for lower electronic states, 2 runs (263 to 264 atoms): 509 to 588 s each on 16 vCPUs (AMD EPYC, Intel Xeon).", "LDA relaxation of the unit cell in our DFT code, with starts or steps proposed by the learned potential PET-MAD, and its Berry phases (12 atoms): 55 s on 8 vCPUs (AMD EPYC).", "LDA single points in our DFT code, with a search for lower electronic states, 2 runs (263 to 264 atoms): 361 to 508 s each on 16 vCPUs (AMD EPYC, Intel Xeon).", "HSE06 relaxation of the unit cell in our DFT code, with starts or steps proposed by the learned potential PET-MAD (12 atoms): 63 s on 8 vCPUs (AMD EPYC).", "HSE06 single points in our DFT code, with a search for lower electronic states (264 atoms): 263 s on one H100.", "HSE06 single points in our DFT code, with a search for lower electronic states (263 atoms): 9,461 s on 32 vCPUs (AMD EPYC 9755)."]}